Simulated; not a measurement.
{"series": "A molecule breaks one of a surface atom's bonds (the etchant: FNO; the proton's relay: none; the surface: α-quartz SiO₂(0001) with 9.7 geminal silanols per nm²; the site: 1; the atom's end groups at first: F₂; the kind of bond: one to the solid; the earlier steps' gas: HF)", "what_changes": "the number of earlier steps on that atom", "about": "These values are gathered from the members' own records, and the series may have further members that aren't given here. A pair of members is compared in the methods that have both. The methods disagree on it if two put it in opposite orders, each by more than any stated margin, and it's otherwise too close to tell if one is within that margin. Signs are counted likewise. A percentage is null where the mean size is within the margin. Agreement between methods doesn't show that they're right.", "quantities": [{"quantity": "the barrier from the lowest earlier minimum on the surface to the saddle, in eV", "methods_and_checks": ["Plane-wave PAW DFT on slabs in VASP 6.6.1, with no zero-point terms. A learned potential proposed the structures, r²SCAN+rVV10 converged them, and any other method is a single point on those. Where 17 saddles from the same search were set against experiments, mostly for small molecules on silicon and metals, r²SCAN+rVV10's energy from the gas was off by 0.38 eV on average (70% of their mean size), and too low in 16. Against seven measured activation energies of eliminations from silanes, halodisilanes and germanes in the gas, r²SCAN+rVV10 with zero-point terms was off by 0.18 eV on average (8%), and missed our mark on the changes between like reactions (0.28 eV off, or about 100% of their mean size). On those molecules ωB97M-V (7%) and CCSD(T) (5%) met our marks. The highest step of one atom's removal didn't predict the measured activation energies of eight whole etches of Si and SiO₂, and missed our mark. Three of those, all by halogens or their atoms, had a stage for which no path to a stable product was found, and the other five were off by 0.8 eV on average (about 80%). These checks, and any counts of repeated searches, are from calculations in our DFT code, another code. The quickest 26 of 28 steps that were searched afresh in both codes had the same sort of outcome, though in one a search found only a part of the path. Their r²SCAN+rVV10 barriers and other energies differed by a mean 0.018 eV (under 2%), and by at most 0.05 eV but for two reaction energies (0.13 and 0.28 eV), whose searches probably found different products. The other 2 weren't compared. RPBE has no dispersion term, so can put a state that dispersion binds, as it does a large adsorbed molecule, far too high. The methods' agreement is therefore also counted without it. A value “on a cluster” is a hybrid's on the slab, corrected to the named method on a cluster that is cut from it, and so isn't independent of that hybrid's."], "members": [{"member": "0, (*O)₂SiF₂, bond to *O (a back bond)", "note": "Its own record lists a doubt.", "r²SCAN+rVV10": 0.94, "CCSD(T) on a cluster": 1.07, "HSE06-D3(BJ)": 1.15, "rev-vdW-DF2": 1.04, "RPBE": 1.55, "ωB97M-V on a cluster": 1.11}, {"member": "1, (*O)SiF₃, bond to *O (a back bond)", "note": "Its own record lists a doubt.", "r²SCAN+rVV10": 0.95, "CCSD(T) on a cluster": 1.1, "HSE06-D3(BJ)": 1.16, "rev-vdW-DF2": 0.92, "RPBE": 1.49, "ωB97M-V on a cluster": 1.19}], "agreement": {"margin": 0.03, "all methods but CCSD(T) on a cluster and RPBE and ωB97M-V on a cluster": {"on_each_member's_sign": {"agree": 2, "disagree": 0}, "on_each_pair's_order": {"agree": 0, "disagree": 0, "too_close_to_tell": 1}}, "all methods": {"on_each_member's_sign": {"agree": 2, "disagree": 0}, "on_each_pair's_order": {"agree": 0, "disagree": 1}}, "HSE06-D3(BJ) against r²SCAN+rVV10": {"on_each_member's_sign": {"agree": 2, "disagree": 0}, "on_each_pair's_order": {"agree": 0, "disagree": 0, "too_close_to_tell": 1}, "mean_difference": 0.21, "mean_absolute_difference_as_percent_of_the_mean_size": 22.2, "mean_absolute_difference_in_changes_between_members_as_percent_of_their_mean_size": null}, "rev-vdW-DF2 against r²SCAN+rVV10": {"on_each_member's_sign": {"agree": 2, "disagree": 0}, "on_each_pair's_order": {"agree": 0, "disagree": 0, "too_close_to_tell": 1}, "mean_difference": 0.035, "mean_absolute_difference_as_percent_of_the_mean_size": 6.9, "mean_absolute_difference_in_changes_between_members_as_percent_of_their_mean_size": null}, "CCSD(T) on a cluster against r²SCAN+rVV10": {"on_each_member's_sign": {"agree": 2, "disagree": 0}, "on_each_pair's_order": {"agree": 0, "disagree": 0, "too_close_to_tell": 1}, "mean_difference": 0.14, "mean_absolute_difference_as_percent_of_the_mean_size": 14.8, "mean_absolute_difference_in_changes_between_members_as_percent_of_their_mean_size": null}, "RPBE against r²SCAN+rVV10": {"on_each_member's_sign": {"agree": 2, "disagree": 0}, "on_each_pair's_order": {"agree": 0, "disagree": 0, "too_close_to_tell": 1}, "mean_difference": 0.575, "mean_absolute_difference_as_percent_of_the_mean_size": 60.8, "mean_absolute_difference_in_changes_between_members_as_percent_of_their_mean_size": null}, "ωB97M-V on a cluster against r²SCAN+rVV10": {"on_each_member's_sign": {"agree": 2, "disagree": 0}, "on_each_pair's_order": {"agree": 0, "disagree": 0, "too_close_to_tell": 1}, "mean_difference": 0.205, "mean_absolute_difference_as_percent_of_the_mean_size": 21.7, "mean_absolute_difference_in_changes_between_members_as_percent_of_their_mean_size": null}}}, {"quantity": "the largest rise on the whole way from the reactants to the products, any desorption included, in eV", "methods_and_checks": ["Plane-wave PAW DFT on slabs in VASP 6.6.1, with no zero-point terms. A learned potential proposed the structures, r²SCAN+rVV10 converged them, and any other method is a single point on those. Where 17 saddles from the same search were set against experiments, mostly for small molecules on silicon and metals, r²SCAN+rVV10's energy from the gas was off by 0.38 eV on average (70% of their mean size), and too low in 16. Against seven measured activation energies of eliminations from silanes, halodisilanes and germanes in the gas, r²SCAN+rVV10 with zero-point terms was off by 0.18 eV on average (8%), and missed our mark on the changes between like reactions (0.28 eV off, or about 100% of their mean size). On those molecules ωB97M-V (7%) and CCSD(T) (5%) met our marks. The highest step of one atom's removal didn't predict the measured activation energies of eight whole etches of Si and SiO₂, and missed our mark. Three of those, all by halogens or their atoms, had a stage for which no path to a stable product was found, and the other five were off by 0.8 eV on average (about 80%). These checks, and any counts of repeated searches, are from calculations in our DFT code, another code. The quickest 26 of 28 steps that were searched afresh in both codes had the same sort of outcome, though in one a search found only a part of the path. Their r²SCAN+rVV10 barriers and other energies differed by a mean 0.018 eV (under 2%), and by at most 0.05 eV but for two reaction energies (0.13 and 0.28 eV), whose searches probably found different products. The other 2 weren't compared. RPBE has no dispersion term, so can put a state that dispersion binds, as it does a large adsorbed molecule, far too high. The methods' agreement is therefore also counted without it. A value “on a cluster” is a hybrid's on the slab, corrected to the named method on a cluster that is cut from it, and so isn't independent of that hybrid's."], "members": [{"member": "0, (*O)₂SiF₂, bond to *O (a back bond)", "note": "Its own record lists a doubt.", "r²SCAN+rVV10": 0.94, "CCSD(T) on a cluster": 1.07, "HSE06-D3(BJ)": 1.15, "rev-vdW-DF2": 1.04, "RPBE": 1.55, "ωB97M-V on a cluster": 1.11}, {"member": "1, (*O)SiF₃, bond to *O (a back bond)", "note": "Its own record lists a doubt.", "r²SCAN+rVV10": 0.95, "CCSD(T) on a cluster": 1.1, "HSE06-D3(BJ)": 1.16, "rev-vdW-DF2": 0.92, "RPBE": 1.52, "ωB97M-V on a cluster": 1.19}], "agreement": {"margin": 0.03, "all methods but CCSD(T) on a cluster and RPBE and ωB97M-V on a cluster": {"on_each_member's_sign": {"agree": 2, "disagree": 0}, "on_each_pair's_order": {"agree": 0, "disagree": 0, "too_close_to_tell": 1}}, "all methods": {"on_each_member's_sign": {"agree": 2, "disagree": 0}, "on_each_pair's_order": {"agree": 0, "disagree": 1}}, "HSE06-D3(BJ) against r²SCAN+rVV10": {"on_each_member's_sign": {"agree": 2, "disagree": 0}, "on_each_pair's_order": {"agree": 0, "disagree": 0, "too_close_to_tell": 1}, "mean_difference": 0.21, "mean_absolute_difference_as_percent_of_the_mean_size": 22.2, "mean_absolute_difference_in_changes_between_members_as_percent_of_their_mean_size": null}, "rev-vdW-DF2 against r²SCAN+rVV10": {"on_each_member's_sign": {"agree": 2, "disagree": 0}, "on_each_pair's_order": {"agree": 0, "disagree": 0, "too_close_to_tell": 1}, "mean_difference": 0.035, "mean_absolute_difference_as_percent_of_the_mean_size": 6.9, "mean_absolute_difference_in_changes_between_members_as_percent_of_their_mean_size": null}, "CCSD(T) on a cluster against r²SCAN+rVV10": {"on_each_member's_sign": {"agree": 2, "disagree": 0}, "on_each_pair's_order": {"agree": 0, "disagree": 0, "too_close_to_tell": 1}, "mean_difference": 0.14, "mean_absolute_difference_as_percent_of_the_mean_size": 14.8, "mean_absolute_difference_in_changes_between_members_as_percent_of_their_mean_size": null}, "RPBE against r²SCAN+rVV10": {"on_each_member's_sign": {"agree": 2, "disagree": 0}, "on_each_pair's_order": {"agree": 0, "disagree": 0, "too_close_to_tell": 1}, "mean_difference": 0.59, "mean_absolute_difference_as_percent_of_the_mean_size": 62.4, "mean_absolute_difference_in_changes_between_members_as_percent_of_their_mean_size": null}, "ωB97M-V on a cluster against r²SCAN+rVV10": {"on_each_member's_sign": {"agree": 2, "disagree": 0}, "on_each_pair's_order": {"agree": 0, "disagree": 0, "too_close_to_tell": 1}, "mean_difference": 0.205, "mean_absolute_difference_as_percent_of_the_mean_size": 21.7, "mean_absolute_difference_in_changes_between_members_as_percent_of_their_mean_size": null}}}, {"quantity": "the saddle's energy from the gas, in eV", "methods_and_checks": ["Plane-wave PAW DFT on slabs in VASP 6.6.1, with no zero-point terms. A learned potential proposed the structures, r²SCAN+rVV10 converged them, and any other method is a single point on those. Where 17 saddles from the same search were set against experiments, mostly for small molecules on silicon and metals, r²SCAN+rVV10's energy from the gas was off by 0.38 eV on average (70% of their mean size), and too low in 16. Against seven measured activation energies of eliminations from silanes, halodisilanes and germanes in the gas, r²SCAN+rVV10 with zero-point terms was off by 0.18 eV on average (8%), and missed our mark on the changes between like reactions (0.28 eV off, or about 100% of their mean size). On those molecules ωB97M-V (7%) and CCSD(T) (5%) met our marks. The highest step of one atom's removal didn't predict the measured activation energies of eight whole etches of Si and SiO₂, and missed our mark. Three of those, all by halogens or their atoms, had a stage for which no path to a stable product was found, and the other five were off by 0.8 eV on average (about 80%). These checks, and any counts of repeated searches, are from calculations in our DFT code, another code. The quickest 26 of 28 steps that were searched afresh in both codes had the same sort of outcome, though in one a search found only a part of the path. Their r²SCAN+rVV10 barriers and other energies differed by a mean 0.018 eV (under 2%), and by at most 0.05 eV but for two reaction energies (0.13 and 0.28 eV), whose searches probably found different products. The other 2 weren't compared. RPBE has no dispersion term, so can put a state that dispersion binds, as it does a large adsorbed molecule, far too high. The methods' agreement is therefore also counted without it. A value “on a cluster” is a hybrid's on the slab, corrected to the named method on a cluster that is cut from it, and so isn't independent of that hybrid's."], "members": [{"member": "0, (*O)₂SiF₂, bond to *O (a back bond)", "note": "Its own record lists a doubt.", "r²SCAN+rVV10": 0.47, "CCSD(T) on a cluster": 0.72, "HSE06-D3(BJ)": 0.83, "rev-vdW-DF2": 0.65, "RPBE": 1.51, "ωB97M-V on a cluster": 0.79}, {"member": "1, (*O)SiF₃, bond to *O (a back bond)", "note": "Its own record lists a doubt.", "r²SCAN+rVV10": 0.54, "CCSD(T) on a cluster": 0.78, "HSE06-D3(BJ)": 0.96, "rev-vdW-DF2": 0.67, "RPBE": 1.52, "ωB97M-V on a cluster": 0.96}], "agreement": {"margin": 0.03, "all methods but CCSD(T) on a cluster and RPBE and ωB97M-V on a cluster": {"on_each_member's_sign": {"agree": 2, "disagree": 0}, "on_each_pair's_order": {"agree": 0, "disagree": 0, "too_close_to_tell": 1}}, "all methods": {"on_each_member's_sign": {"agree": 2, "disagree": 0}, "on_each_pair's_order": {"agree": 0, "disagree": 0, "too_close_to_tell": 1}}, "HSE06-D3(BJ) against r²SCAN+rVV10": {"on_each_member's_sign": {"agree": 2, "disagree": 0}, "on_each_pair's_order": {"agree": 1, "disagree": 0}, "mean_difference": 0.39, "mean_absolute_difference_as_percent_of_the_mean_size": 77.2, "mean_absolute_difference_in_changes_between_members_as_percent_of_their_mean_size": 85.7}, "rev-vdW-DF2 against r²SCAN+rVV10": {"on_each_member's_sign": {"agree": 2, "disagree": 0}, "on_each_pair's_order": {"agree": 0, "disagree": 0, "too_close_to_tell": 1}, "mean_difference": 0.155, "mean_absolute_difference_as_percent_of_the_mean_size": 30.7, "mean_absolute_difference_in_changes_between_members_as_percent_of_their_mean_size": 71.4}, "CCSD(T) on a cluster against r²SCAN+rVV10": {"on_each_member's_sign": {"agree": 2, "disagree": 0}, "on_each_pair's_order": {"agree": 1, "disagree": 0}, "mean_difference": 0.245, "mean_absolute_difference_as_percent_of_the_mean_size": 48.5, "mean_absolute_difference_in_changes_between_members_as_percent_of_their_mean_size": 14.3}, "RPBE against r²SCAN+rVV10": {"on_each_member's_sign": {"agree": 2, "disagree": 0}, "on_each_pair's_order": {"agree": 0, "disagree": 0, "too_close_to_tell": 1}, "mean_difference": 1.01, "mean_absolute_difference_as_percent_of_the_mean_size": 200.0, "mean_absolute_difference_in_changes_between_members_as_percent_of_their_mean_size": 85.7}, "ωB97M-V on a cluster against r²SCAN+rVV10": {"on_each_member's_sign": {"agree": 2, "disagree": 0}, "on_each_pair's_order": {"agree": 1, "disagree": 0}, "mean_difference": 0.37, "mean_absolute_difference_as_percent_of_the_mean_size": 73.3, "mean_absolute_difference_in_changes_between_members_as_percent_of_their_mean_size": 142.9}}}, {"quantity": "the adsorption energy, in eV", "methods_and_checks": ["Plane-wave PAW DFT on slabs in VASP 6.6.1, with no zero-point terms. A learned potential proposed the structures, r²SCAN+rVV10 converged them, and any other method is a single point on those. Where 17 saddles from the same search were set against experiments, mostly for small molecules on silicon and metals, r²SCAN+rVV10's energy from the gas was off by 0.38 eV on average (70% of their mean size), and too low in 16. Against seven measured activation energies of eliminations from silanes, halodisilanes and germanes in the gas, r²SCAN+rVV10 with zero-point terms was off by 0.18 eV on average (8%), and missed our mark on the changes between like reactions (0.28 eV off, or about 100% of their mean size). On those molecules ωB97M-V (7%) and CCSD(T) (5%) met our marks. The highest step of one atom's removal didn't predict the measured activation energies of eight whole etches of Si and SiO₂, and missed our mark. Three of those, all by halogens or their atoms, had a stage for which no path to a stable product was found, and the other five were off by 0.8 eV on average (about 80%). These checks, and any counts of repeated searches, are from calculations in our DFT code, another code. The quickest 26 of 28 steps that were searched afresh in both codes had the same sort of outcome, though in one a search found only a part of the path. Their r²SCAN+rVV10 barriers and other energies differed by a mean 0.018 eV (under 2%), and by at most 0.05 eV but for two reaction energies (0.13 and 0.28 eV), whose searches probably found different products. The other 2 weren't compared. RPBE has no dispersion term, so can put a state that dispersion binds, as it does a large adsorbed molecule, far too high. The methods' agreement is therefore also counted without it. A value “on a cluster” is a hybrid's on the slab, corrected to the named method on a cluster that is cut from it, and so isn't independent of that hybrid's."], "members": [{"member": "0, (*O)₂SiF₂, bond to *O (a back bond)", "note": "Its own record lists a doubt.", "r²SCAN+rVV10": -0.47, "CCSD(T) on a cluster": -0.35, "HSE06-D3(BJ)": -0.32, "rev-vdW-DF2": -0.39, "RPBE": -0.04, "ωB97M-V on a cluster": -0.32}, {"member": "1, (*O)SiF₃, bond to *O (a back bond)", "note": "Its own record lists a doubt.", "r²SCAN+rVV10": -0.3, "CCSD(T) on a cluster": -0.23, "HSE06-D3(BJ)": -0.2, "rev-vdW-DF2": -0.25, "RPBE": 0.03, "ωB97M-V on a cluster": -0.2}], "agreement": {"margin": 0.03, "all methods but CCSD(T) on a cluster and RPBE and ωB97M-V on a cluster": {"on_each_member's_sign": {"agree": 2, "disagree": 0}, "on_each_pair's_order": {"agree": 1, "disagree": 0}}, "all methods": {"on_each_member's_sign": {"agree": 1, "disagree": 0, "too_close_to_tell": 1}, "on_each_pair's_order": {"agree": 1, "disagree": 0}}, "HSE06-D3(BJ) against r²SCAN+rVV10": {"on_each_member's_sign": {"agree": 2, "disagree": 0}, "on_each_pair's_order": {"agree": 1, "disagree": 0}, "mean_difference": 0.125, "mean_absolute_difference_as_percent_of_the_mean_size": 32.5, "mean_absolute_difference_in_changes_between_members_as_percent_of_their_mean_size": 29.4}, "rev-vdW-DF2 against r²SCAN+rVV10": {"on_each_member's_sign": {"agree": 2, "disagree": 0}, "on_each_pair's_order": {"agree": 1, "disagree": 0}, "mean_difference": 0.065, "mean_absolute_difference_as_percent_of_the_mean_size": 16.9, "mean_absolute_difference_in_changes_between_members_as_percent_of_their_mean_size": 17.6}, "CCSD(T) on a cluster against r²SCAN+rVV10": {"on_each_member's_sign": {"agree": 2, "disagree": 0}, "on_each_pair's_order": {"agree": 1, "disagree": 0}, "mean_difference": 0.095, "mean_absolute_difference_as_percent_of_the_mean_size": 24.7, "mean_absolute_difference_in_changes_between_members_as_percent_of_their_mean_size": 29.4}, "RPBE against r²SCAN+rVV10": {"on_each_member's_sign": {"agree": 1, "disagree": 0, "too_close_to_tell": 1}, "on_each_pair's_order": {"agree": 1, "disagree": 0}, "mean_difference": 0.38, "mean_absolute_difference_as_percent_of_the_mean_size": 98.7, "mean_absolute_difference_in_changes_between_members_as_percent_of_their_mean_size": 58.8}, "ωB97M-V on a cluster against r²SCAN+rVV10": {"on_each_member's_sign": {"agree": 2, "disagree": 0}, "on_each_pair's_order": {"agree": 1, "disagree": 0}, "mean_difference": 0.125, "mean_absolute_difference_as_percent_of_the_mean_size": 32.5, "mean_absolute_difference_in_changes_between_members_as_percent_of_their_mean_size": 29.4}}}, {"quantity": "the reaction energy, in eV", "methods_and_checks": ["Plane-wave PAW DFT on slabs in VASP 6.6.1, with no zero-point terms. A learned potential proposed the structures, r²SCAN+rVV10 converged them, and any other method is a single point on those. Where 17 saddles from the same search were set against experiments, mostly for small molecules on silicon and metals, r²SCAN+rVV10's energy from the gas was off by 0.38 eV on average (70% of their mean size), and too low in 16. Against seven measured activation energies of eliminations from silanes, halodisilanes and germanes in the gas, r²SCAN+rVV10 with zero-point terms was off by 0.18 eV on average (8%), and missed our mark on the changes between like reactions (0.28 eV off, or about 100% of their mean size). On those molecules ωB97M-V (7%) and CCSD(T) (5%) met our marks. The highest step of one atom's removal didn't predict the measured activation energies of eight whole etches of Si and SiO₂, and missed our mark. Three of those, all by halogens or their atoms, had a stage for which no path to a stable product was found, and the other five were off by 0.8 eV on average (about 80%). These checks, and any counts of repeated searches, are from calculations in our DFT code, another code. The quickest 26 of 28 steps that were searched afresh in both codes had the same sort of outcome, though in one a search found only a part of the path. Their r²SCAN+rVV10 barriers and other energies differed by a mean 0.018 eV (under 2%), and by at most 0.05 eV but for two reaction energies (0.13 and 0.28 eV), whose searches probably found different products. The other 2 weren't compared. RPBE has no dispersion term, so can put a state that dispersion binds, as it does a large adsorbed molecule, far too high. The methods' agreement is therefore also counted without it. A value “on a cluster” is a hybrid's on the slab, corrected to the named method on a cluster that is cut from it, and so isn't independent of that hybrid's."], "members": [{"member": "0, (*O)₂SiF₂, bond to *O (a back bond)", "note": "Its own record lists a doubt. It's to the lowest product found. The path's own is +0.33 eV in r²SCAN+rVV10.", "r²SCAN+rVV10": 0.26, "HSE06-D3(BJ)": 0.49, "rev-vdW-DF2": 0.47, "RPBE": 1.27}, {"member": "1, (*O)SiF₃, bond to *O (a back bond)", "note": "Its own record lists a doubt. It's to the lowest product found. The path's own is +0.36 eV in r²SCAN+rVV10.", "r²SCAN+rVV10": 0.15, "HSE06-D3(BJ)": 0.12, "rev-vdW-DF2": 0.06, "RPBE": -0.44}], "agreement": {"margin": 0.03, "all methods but RPBE": {"on_each_member's_sign": {"agree": 2, "disagree": 0}, "on_each_pair's_order": {"agree": 1, "disagree": 0}}, "all methods": {"on_each_member's_sign": {"agree": 1, "disagree": 1}, "on_each_pair's_order": {"agree": 1, "disagree": 0}}, "HSE06-D3(BJ) against r²SCAN+rVV10": {"on_each_member's_sign": {"agree": 2, "disagree": 0}, "on_each_pair's_order": {"agree": 1, "disagree": 0}, "mean_difference": 0.1, "mean_absolute_difference_as_percent_of_the_mean_size": 63.4, "mean_absolute_difference_in_changes_between_members_as_percent_of_their_mean_size": 236.4}, "rev-vdW-DF2 against r²SCAN+rVV10": {"on_each_member's_sign": {"agree": 2, "disagree": 0}, "on_each_pair's_order": {"agree": 1, "disagree": 0}, "mean_difference": 0.06, "mean_absolute_difference_as_percent_of_the_mean_size": 73.2, "mean_absolute_difference_in_changes_between_members_as_percent_of_their_mean_size": 272.7}, "RPBE against r²SCAN+rVV10": {"on_each_member's_sign": {"agree": 1, "disagree": 1}, "on_each_pair's_order": {"agree": 1, "disagree": 0}, "mean_difference": 0.21, "mean_absolute_difference_as_percent_of_the_mean_size": 390.2, "mean_absolute_difference_in_changes_between_members_as_percent_of_their_mean_size": 1454.5}}}]}